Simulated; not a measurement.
{"formula": "La6CO2N3", "space_group": "C2/m", "property": "orbital make-up of the electronic states", "method": {"name": "r²SCAN, with Löwdin's projections of the states", "program": "our DFT code", "known_error": "In our tests on 61 crystals, our DFT code and VASP agreed within 0.05 eV on a centre and 1 point on a share nine times in ten, but another choice of orbitals often changes a share by 10 to 60% of itself, and typically moves a centre by 0.1 eV, or by 0.3 for an early metal's d and 0.7 for a metal's p."}, "notes": ["Our DFT code projects the states on free atoms' orbitals, made orthogonal by Löwdin's method, and our own script averages over energy, so counts and shares are approximate.", "A shell's centre is the mean energy of the middle 80% of its filled states, over all its element's atoms, and its marks are the means around their 10% and 90% points. Its count includes its share of the bonds, so a formally empty shell has one too.", "What a shell has below the lowest energy that is counted, as in the 2s bands of N, O and F, is left out, so its count can be short.", "Energies are from the Fermi level, and states are counted down to −12 eV. A shell may have gaps between its marks, so its centre is a mean and needn't be a level. Weight in a distant band can pull a mark far out, and the centre too.", "Densities of states are of both spins, and are converged to about 5%, except beside narrow peaks and in dips. Those at the Fermi level are averaged over about 0.1 eV, so beside a steep edge they take in its tail.", "The rest of the states lies in shells that aren't named, such as most elements' outer s, or in no orbital, as between the atoms. Most metals' empty p shells aren't projected on, so their neighbours' counts and shares take in part of that weight.", "The d shell of La is wide enough to take in part of the neighbours' states, so its weight in the filled states and at the Fermi level can be too high.", "The f shell of La is empty in the free atom, so its count is mixed in from other states, and its weight in the filled states and at the Fermi level depends much on the projection."], "values": {"filled_shells": {"La 5d": {"electrons_per_atom": 1.5, "centre_eV": -2.53, "lower_mark_eV": -5.0, "upper_mark_eV": -0.7}, "La 4f": {"electrons_per_atom": 0.2, "centre_eV": -2.27, "lower_mark_eV": -4.5, "upper_mark_eV": -0.7}, "C 2p": {"electrons_per_atom": 3.1, "centre_eV": -1.14, "lower_mark_eV": -2.6, "upper_mark_eV": -0.8}, "O 2p": {"electrons_per_atom": 4.8, "centre_eV": -4.42, "lower_mark_eV": -4.6, "upper_mark_eV": -3.4}, "N 2p": {"electrons_per_atom": 4.0, "centre_eV": -2.45, "lower_mark_eV": -3.1, "upper_mark_eV": -1.8}}, "states_at_the_fermi_level_per_eV_per_atom": 0.18, "mean_states_per_eV_per_atom_in_ranges_from_the_fermi_level": {"−1.5 to 0 eV": 0.39, "−0.3 to 0 eV": 0.15, "0 to 0.3 eV": 0.21, "0 to 1.5 eV": 0.35}, "shares_at_the_fermi_level_percent": {"La 5d": 75, "La 4f": 9, "C 2p": 6, "N 2p": 6, "O 2p": 2, "the rest": 2}, "states_at_the_fermi_level_per_eV_per_atom_of_its_element": {"La 5d": 0.27, "La 4f": 0.033, "C 2p": 0.13, "O 2p": 0.019, "N 2p": 0.041}}, "structure": {"cell": {"a": 6.47, "b": 11.217, "c": 6.495, "beta": 109.45}, "sites": [["La", "4i", 0.2476, 0, 0.7451], ["La", "8j", 0.2497, 0.3339, 0.7456], ["C", "2a", 0, 0, 0], ["O", "4g", 0, 0.3321, 0], ["N", "2d", 0, 0.5, 0.5], ["N", "4h", 0, 0.1629, 0.5]], "relaxed_in": "r²SCAN", "starting_structure": "a calculated one from the Alexandria database"}, "ground_state": {"method": "r²SCAN", "program": "our DFT code", "energy_above_hull_meV_per_atom": 30, "magnetic_order": "none"}, "notes_on_the_results": {"notes": ["Within 1.5 eV of the Fermi level the density of states, per eV and atom and averaged over about 0.1 eV, is highest (1.27) at −1.00 eV. It stays above half of that from −1.18 to −0.83 eV. Unaveraged, it is under 0.002, as in a gap or a very light band, from about −1.99 to −1.34 eV."]}, "run_times": {"this_property": ["Our DFT code, r²SCAN single point with density of states (12 atoms, 294 k-points, 1,584-point k-mesh for the density of states): 47 s on 16 vCPUs (AMD EPYC)."]}}